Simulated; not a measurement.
{"formula": "Nb5FeRu10B4", "space_group": "P4/m", "property": "relaxed structure and formation energy", "method": {"name": "r²SCAN", "program": "dft", "known_error": "On magnetic metals in our tests, it missed measured formation enthalpies by 0.08 eV per atom and volumes by 2% on average. Its competing phases and elements may have used any of our builds. Put on one zero, their energies agreed within 0.13 meV per atom in nine of ten, but about one magnetic run in fifty ended in another state."}, "notes": ["A learned potential took the relaxation's first steps, and DFT finished it. No distortion of lower symmetry was looked for, except any that an order of spins or orbitals brings, so the crystal may be unstable against one.", "The hull is built from a list of measured and predicted phases of these elements, in the same method. Most of those were relaxed by a learned potential and then loosely by DFT, which in a few left the potential's cell as it was.", "In our tests the cohesive energies of 22 transition metals missed by 0.4 eV per atom on average, and a compound carries its elements' errors in proportion.", "The states at the Fermi level are averaged over about 0.1 eV.", "A label such as Nb1 counts that element's sites, in the structure's order.", "Our list of phases has no other structure of this formula, so none was compared.", "r²SCAN puts the magnetic metals Cr, Fe and Co too low in energy beside many of their compounds, so one that has been made can seem unstable, most of all where that element is among its competing phases. In our tests, the formation energies of CoSb, Co₂P, Zr₂Co, HfCo₂, FeGe, FeSi and Cr₃Si lay about 0.1 to 0.2 eV per atom above measured ones, but those of Pt's alloys with Cr or Fe (CrPt₃, FePt, FePt₃ and Fe₃Pt) lay about as far below.", "r²SCAN can give a metal moments that are too large, or that the real one lacks, and can choose the wrong order."], "structure": {"cell": {"a": 9.312, "c": 2.997}, "sites": [["Nb", "1a", 0, 0, 0], ["Nb", "4j", 0.1791, 0.3258, 0], ["Fe", "1c", 0.5, 0.5, 0], ["Ru", "2f", 0, 0.5, 0.5], ["Ru", "4k", 0.0726, 0.7808, 0.5], ["Ru", "4k", 0.2862, 0.5693, 0.5], ["B", "4j", 0.1288, 0.6175, 0]], "relaxed_in": "r²SCAN", "before_relaxation": {"source": "a guess, made by putting other elements into another crystal's structure, and relaxing or resizing it with learned potentials", "space_group": "P4/m", "cell": {"a": 9.353, "c": 2.993}, "sites": [["Nb", "1a", 0, 0, 0], ["Nb", "4j", 0.1786, 0.3252, 0], ["Fe", "1c", 0.5, 0.5, 0], ["Ru", "2f", 0, 0.5, 0.5], ["Ru", "4k", 0.0724, 0.7801, 0.5], ["Ru", "4k", 0.2864, 0.5693, 0.5], ["B", "4j", 0.1293, 0.6171, 0]]}}, "values": {"formation_energy_eV_per_atom": -0.486, "energy_above_hull_meV_per_atom": 0, "cohesive_energy_eV_per_atom": 6.71, "band_gap_eV": 0.0, "states_at_fermi_level_per_eV_per_atom": 0.31, "unenhanced_sommerfeld_coefficient_mJ_per_K2_per_mol_of_atoms": 0.74, "density_g_per_cm3": 10.06, "volume_Å3_per_atom": 12.99, "magnetic_order": "antiferromagnetic", "kind_of_order_is_decided_in_this_method": true, "net_moment_μB_per_formula_unit": 0.0, "dimensions_of_bonding": 3, "is_polar": false, "nearest_neighbours_Å": {"Ru–B": 2.14, "Fe–Ru": 2.57, "Nb–Ru": 2.62, "Nb–B": 2.64}, "neighbours": {"Nb1": "8 Ru at 2.62 Å and 6 Nb (2 at 3.00 and 4 at 3.46 Å)", "Nb2": "3 B (1 at 2.64, 1 at 2.76 and 1 at 2.92 Å), 10 Ru at 2.77 to 2.95 Å, 3 Nb (2 at 3.00 and 1 at 3.46 Å) and 1 Fe at 3.40 Å", "Fe": "8 Ru at 2.57 Å and 2 Fe at 3.00 Å", "Ru1": "4 B at 2.21 Å, 6 Ru (2 at 2.70, 2 at 2.74 and 2 at 3.00 Å) and 4 Nb at 2.77 Å", "Ru2": "2 B at 2.20 Å (86° apart), 6 Nb (2 at 2.62, 2 at 2.82 and 2 at 2.95 Å) and 6 Ru at 2.70 to 3.04 Å", "Ru3": "2 B at 2.14 Å (89° apart), 2 Fe at 2.57 Å, 6 Ru at 2.74 to 3.00 Å and 4 Nb (2 at 2.81 and 2 at 2.90 Å)", "B": "6 Ru (2 at 2.14, 2 at 2.20 and 2 at 2.21 Å) and 3 Nb (1 at 2.64, 1 at 2.76 and 1 at 2.92 Å)"}, "lowest_mixture_of_other_formulas": [{"formula": "Nb3Ru5B2", "space_group": "P4/mbm", "share_of_atoms": 0.5, "formation_energy_eV_per_atom": -0.517, "structure_is_from": "the Materials Project"}, {"formula": "Nb2FeRu5B2", "space_group": "P4/mbm", "share_of_atoms": 0.5, "formation_energy_eV_per_atom": -0.448, "structure_is_from": "Alexandria"}], "energy_above_that_mixture_meV_per_atom": -3}, "notes_on_the_results": {"notes": ["The formation energy is relative to bcc Nb, ferromagnetic bcc Fe, hcp Ru and α-rhombohedral B.", "The relaxed crystal is itself among the listed phases, one built by analogy with a form of Nb₅CrRu₁₀B₄."]}, "run_times": {"relaxation_and_ground_state": ["The learned potential PET-OMat, first guess at the structure, which DFT may not use (20 atoms): 11 s on 4 vCPUs (Intel Xeon).", "r²SCAN single point, 2 runs (20 atoms): 16 s (126 k-points, light settings) and 30 s (32 k-points, spin-polarised) on 4 vCPUs (Intel Xeon).", "r²SCAN single point, 13 runs (spin-polarised): from 6 s (20 atoms, 128 k-points, light settings) to 62 s (40 atoms, 176 k-points) on 16 vCPUs (AMD EPYC), summing to 5.2 min.", "r²SCAN relaxation (20 atoms, 144 k-points, spin-polarised, 5 steps): 22 s on 16 vCPUs (AMD EPYC).", "r²SCAN single point with band energies (40 atoms, 176 k-points, bands at 81 k-points, spin-polarised): 1.8 min on 16 vCPUs (AMD EPYC).", "Together these used 2.0 vCPU-hours."]}}